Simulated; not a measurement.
{"formula": "AuSn2As3", "space_group": "Cc", "property": "Seebeck coefficient against doping and temperature", "of": {"carriers": "holes"}, "method": {"name": "Boltzmann equation at a constant relaxation time, on HSE06's bands with spin–orbit coupling, as our own script fitted them to its levels and r²SCAN's", "program": "The DFT code and BoltzTraP2 26.3.1", "known_error": "In our tests on five undoped semimetals at 300 K, it had the wrong sign in two, and missed the measured coefficients by 8 to 79 μV/K, while it gave another, Fe₂VAl, a false gap of about 1 eV. In later tests with the DFT code on ScAs and WSi₂, whose bands overlap by over 1 eV, it had the right signs, and missed their small coefficients by up to 7 μV/K. Our only test on a doped crystal whose bands overlap by over 0.1 eV in r²SCAN was Cu₃SbSe₄, which is really a semiconductor, and there it missed measured coefficients by up to 370 μV/K."}, "notes": ["BoltzTraP2 interpolated the bands from 694 k-points that symmetry leaves distinct, and misses further points near the edges by about 4 meV.", "Each mass is that of one parabolic band with as many holes and the same conductivity or Seebeck coefficient. Those are of the holes alone, and count the undoped crystal's own among them.", "The values without an axis are for grains of all orientations side by side. In so low a symmetry the axes are the conductivity's principal ones, which are found anew at each doping and temperature.", "While one sign of carrier conducts, the coefficient depends on how the relaxation time changes with energy, and not on its length. The second set of values has scattering in proportion to the density of states, which in doped crystals missed measurements by more, nearly always falling short, and sometimes had the wrong sign. Among undoped semimetals it had the measured sign in CoSi, NbP, NbAs, TaAs and ScAs, but on r²SCAN's bands not in Fe₂VAl.", "Doping only moves the Fermi level in the static crystal's bands, which is crude at 10²¹ per cm³. Phonon drag and polarons are left out, and whether the crystal can be so doped or so heated isn't calculated."], "caution": "Some of these results are doubtful; see the notes after them.", "structure": {"cell": {"a": 7.327, "b": 12.757, "c": 7.386, "beta": 109.32}, "sites": [["Au", "4a", 0, 0.0886, 0], ["Sn", "4a", 0.0102, 0.248, 0.5214], ["Sn", "4a", 0.0296, 0.4201, 0.021], ["As", "4a", 0.3713, 0.0828, 0.1395], ["As", "4a", 0.3955, 0.2514, 0.6383], ["As", "4a", 0.4061, 0.4266, 0.1454]], "relaxed_in": "r²SCAN+rVV10", "starting_structure": "a calculated one from the Alexandria database"}, "values": {"net_doping_per_cm3": [1e+18, 1e+19, 1e+20, 1e+21], "seebeck_coefficient_microvolt_per_K": {"300 K": [-10, 1, 52, 21], "600 K": [-34, -25, 54, 43], "900 K": [-46, -40, 23, 64]}, "seebeck_coefficient_with_scattering_by_density_of_states_microvolt_per_K": {"300 K": [-20, -15, 16, -4], "600 K": [-40, -36, 2, -4], "900 K": [-45, -43, -21, 0]}, "seebeck_coefficient_by_axis_microvolt_per_K": {"best conducting": {"300 K": [21, 31, 56, 16], "600 K": [4, 13, 70, 33], "900 K": [-7, -1, 50, 50]}, "second": {"300 K": [-72, -65, 40, 26], "600 K": [-93, -86, 17, 55], "900 K": [-94, -90, -23, 79]}, "third": {"300 K": [-23, -13, 47, 28], "600 K": [-62, -53, 36, 57], "900 K": [-80, -74, -2, 81]}}, "conductivity_over_relaxation_time_1e18_per_ohm_m_s": {"300 K": [8.7, 8.7, 12, 65], "600 K": [14, 13, 15, 63], "900 K": [20, 20, 20, 60]}, "conductivity_over_relaxation_time_by_axis_1e18_per_ohm_m_s": {"best conducting": {"300 K": [15, 15, 26, 110], "600 K": [22, 22, 28, 100], "900 K": [31, 31, 34, 99]}, "second": {"300 K": [6.3, 5.9, 6.3, 45], "600 K": [10, 10, 8.6, 44], "900 K": [16, 16, 14, 43]}, "third": {"300 K": [5.3, 5.2, 5.4, 42], "600 K": [8.2, 8.0, 8.0, 41], "900 K": [13, 12, 12, 39]}}, "undoped_seebeck_coefficient_microvolt_per_K": {"300 K": -12, "600 K": -35, "900 K": -47}, "undoped_seebeck_coefficient_with_scattering_by_density_of_states_microvolt_per_K": {"300 K": -20, "600 K": -41, "900 K": -46}, "undoped_seebeck_coefficient_by_axis_microvolt_per_K": {"best conducting": {"300 K": 20, "600 K": 3, "900 K": -8}, "second": {"300 K": -73, "600 K": -93, "900 K": -95}, "third": {"300 K": -24, "600 K": -63, "900 K": -81}}, "undoped_conductivity_over_relaxation_time_1e18_per_ohm_m_s": {"300 K": 8.7, "600 K": 14, "900 K": 20}, "undoped_conductivity_over_relaxation_time_by_axis_1e18_per_ohm_m_s": {"best conducting": {"300 K": 15, "600 K": 22, "900 K": 31}, "second": {"300 K": 6.4, "600 K": 11, "900 K": 16}, "third": {"300 K": 5.3, "600 K": 8.2, "900 K": 13}}, "undoped_carriers_of_each_sign_per_cm3": {"300 K": 2.6e+19, "600 K": 4.7e+19, "900 K": 7.8e+19}, "fermi_level_below_the_valence_band_top_eV": {"300 K": [0.08, 0.08, 0.16, 0.47], "600 K": [0.07, 0.08, 0.14, 0.46], "900 K": [0.07, 0.07, 0.13, 0.44]}, "conductivity_mass_in_electron_masses": {"300 K": [0.18, 0.19, 0.25, 0.43], "600 K": [0.24, 0.24, 0.27, 0.45], "900 K": [0.29, 0.29, 0.31, 0.47]}, "seebeck_mass_in_electron_masses": {"300 K": [0.43, 0.44, 0.54, 0.69], "600 K": [0.53, 0.54, 0.59, 0.73], "900 K": [0.6, 0.6, 0.63, 0.75]}, "highest_power_factor_over_relaxation_time_1e10_W_per_m_K2_s": {"300 K": 5.6, "600 K": 16, "900 K": 26}, "doping_at_that_power_factor_per_cm3": {"300 K": 2e+20, "600 K": 4e+20, "900 K": 6e+20}, "seebeck_coefficient_at_that_power_factor_microvolt_per_K": {"300 K": 50, "600 K": 71, "900 K": 77}, "overlap_of_these_bands_eV": 0.18}, "ground_state": {"method": "r²SCAN+rVV10", "program": "dft", "energy_above_hull_meV_per_atom": 58, "magnetic_order": "none"}, "notes_on_the_results": {"notes": ["The bands are r²SCAN's, corrected by a fit to HSE06's own levels at 50 k-points. Near the edges the fit misses a point that is left out of it by about 20 meV, on average.", "The bands have an overlap of 0.18 eV, against an overlap of 0.36 eV in r²SCAN with spin–orbit coupling. A narrow gap or an overlap can change much with the method, and these results with it. HSE06 was made self-consistent on a thin k-mesh, which can widen a narrow gap by about 0.05 eV.", "Within 0.3 eV of their top, the valence bands have maxima at a point near k = (0, 0.2, 0) (2 valleys, in one spin–orbit branch), at a point near k = (0, 0.2, 0) (2 valleys, in one spin–orbit branch, 0.05 eV lower) and at a point near k = (0.03, 0.87, −0.02) (4 valleys, in one spin–orbit branch, 0.18 eV lower). Here k is in the reciprocal axes of the conventional cell. Valleys with a barrier of under 15 meV between them count as one. Where the coupling parts the spins, a valley that is named for a point may lie beside it.", "If the real crystal has a gap, even HSE06 may leave it too narrow or closed, since the structure was relaxed without one, which can move the bonds that set it.", "The undoped crystal's own electrons and holes change the coefficient by 10 μV/K or more up to 10²⁰ per cm³ at 300 K, up to 10²⁰ at 600 K and up to 10²⁰ at 900 K, and the second set's often at heavier doping and lower temperature too. Those values, of which some even have their sign reversed, hang on the overlap, and on giving electrons and holes the same relaxation time.", "The undoped values hang on the overlap, and the coefficient above all on the assumption that electrons and holes have the same relaxation time.", "The highest power factor is sought among the dopings of 10¹⁷ to 10²¹ per cm³ that give the coefficient the carriers' own sign, and leave the Fermi level within 0.5 eV of the overlap. At 300, 600 and 900 K its coefficient is under 100 μV/K in size, so the carriers' own conduction of heat would leave a poor thermoelectric."]}, "run_times": {"this_property": ["r²SCAN single point (12 atoms, 30 k-points): 29 s on 4 vCPUs (Intel Xeon).", "r²SCAN single point (12 atoms, 288 k-points): 28 s on 16 vCPUs (Intel Xeon).", "r²SCAN single point with band energies, 3 runs (12 atoms, 135 k-points): from 11 s (bands at 10 k-points) to 27 s (bands at 241 k-points) on 16 vCPUs, summing to 61 s.", "r²SCAN+SOC single point with band energies, 16 runs (12 atoms, 192 k-points): from 67 s (bands at 8 k-points) to 3.1 min (bands at 67 k-points) on 16 vCPUs (Intel Xeon), summing to 35 min.", "Gaussian-process model of a hybrid's correction to the bands, 4 runs: 5 to 6 s each on 4 vCPUs (Intel Xeon), summing to 22 s.", "HSE06+SOC single point with band energies, 6 runs (12 atoms, 18 k-points, light settings): from 2.6 min (bands at 9 k-points) to 3.7 min (bands at 6 k-points) on 32 vCPUs, summing to 20 min.", "BoltzTraP2, band interpolation and Boltzmann transport (12 atoms, 16 bands, 694 irreducible k-points): 41 s on 4 vCPUs (Intel Xeon).", "BoltzTraP2, band interpolation and search for valleys (12 atoms, 16 bands, 694 irreducible k-points): 25 s on 4 vCPUs (Intel Xeon).", "Together these used 20 vCPU-hours."]}}